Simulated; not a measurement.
{"formula": "Ba5Se4S", "space_group": "Immm", "property": "point defect", "of": {"defect": "Se on S's site"}, "method": {"name": "DD-RSH-CAM supercell at one k-point, with the atoms held where r²SCAN+rVV10 left them after a search in PBEsol, and corrected for its size", "program": "VASP 6.6.1, with our DFT code for the band gap and the permittivities, and pydefect 0.10.1 for the correction"}, "notes": ["Charges from +2 to −2 were calculated, in a supercell of 50 atoms whose images lie 11.4 Å apart. There, at one mean-value k-point, away from Γ, VASP relaxed 17 defect structures with PBEsol, and then, with r²SCAN+rVV10, the best at each charge that the defect held. A relaxation stops, often at its first step in the second functional, once it is predicted to gain under 4 meV more in the first or 8 meV in the second, and that gain is counted. One that runs out of steps may have up to 50 meV left. The size correction (after Kumagai and Oba) uses a static permittivity of 12.1 to 12.5 by axis.", "An electron that might trap itself beside it wasn't sought. Only the nearest neighbours are listed, so longer bonds may be left out.", "The remaining notes are on the crystal's structure and ground state.", "The gap in r²SCAN+rVV10 is typically 20 to 30% too narrow, by our tests."], "caution": "Some of these results are doubtful; see the notes after them.", "values": {"host_band_gap_eV": 3.49, "stable_charges": [2, 0], "further_charges_may_be_stable": true, "transition_levels": [{"charges": "+2/0", "above_valence_band_eV": 0.07, "below_conduction_band_eV": 3.41}]}, "structure": {"cell": {"a": 4.64, "b": 6.57, "c": 23.216}, "sites": [["Ba", "2a", 0, 0, 0], ["Ba", "4i", 0, 0, 0.2007], ["Ba", "4i", 0, 0, 0.4036], ["Se", "4j", 0.5, 0, 0.0996], ["Se", "4j", 0.5, 0, 0.3016], ["S", "2d", 0.5, 0, 0.5]], "relaxed_in": "r²SCAN+rVV10", "starting_structure": "a calculated one from the Alexandria database"}, "ground_state": {"method": "r²SCAN+rVV10", "program": "our DFT code", "energy_above_hull_meV_per_atom": 4, "magnetic_order": "none"}, "notes_on_the_results": {"notes": ["VASP then ran DD-RSH-CAM on two of the defect's structures and on the perfect cell, with the atoms held. Those are the states that were stable in r²SCAN or might become so, and the hybrid hasn't tested any other charge. The valence-band top is the perfect cell's highest level, moved by r²SCAN's step from its k-point to the true top, and the gap of 3.5 eV is DD-RSH-CAM's by our DFT code. DD-RSH-CAM's share of exact exchange falls from 100% at short range to 21% at long range, which is the inverse of the crystal's electronic permittivity, and is half way between at 0.4 Å.", "As the Fermi level rises through the gap, the defect's charge goes from +2 to 0. (+2/0) lies 0.07 eV above the valence-band top and 3.41 eV below the conduction-band bottom. It takes more than one electron at once, and there the charge +1 lies at most 0.07 eV higher (which is what a free hole adds to the charge of 0), so the size of any negative U isn't known. No negative state was found to be stable in the gap.", "Counting from the valence-band top, the study from r²SCAN+rVV10's energies, in HSE06's gap of 2.8 eV, has no level in the gap.", "At a charge of 0, it has 6 Ba at 3.28 to 3.34 Å, where S had 6 Ba at 3.22 to 3.28 Å. At a charge of +2, it has 1 S at 2.30 Å and 2 Ba at 3.15 Å, where S had 6 Ba at 3.22 to 3.28 Å (of which 4 Ba are now 3.49 to 4.14 Å away), and lies 1.0 Å off the site, and one S atom has moved 1.4 Å towards the defect's site.", "That near the valence-band top, and at so high a charge, (+2/0) may not lie in the gap at all, given the error of the correction for the cell's size."], "on_the_method": {"known_error": "This sort of defect wasn't checked systematically, but donors' levels deeper than 0.1 eV were 0.4 eV from measured ones on average, and anion vacancies' 0.2 eV."}}, "run_times": {"this_property": ["Our DFT code, r²SCAN DFPT permittivity and Born charges with their ground state (10 atoms, 40 k-points, further k-points of its own for the field's response): 21 s on 16 vCPUs (AMD EPYC).", "Our DFT code, RPA@r²SCAN dielectric matrix at one q-point with its ground state (10 atoms, 4 k-points, 1,476 empty bands, 150 eV screening cutoff): 65 s on 16 vCPUs (Intel Xeon).", "Our DFT code, DD-RSH-CAM single point (10 atoms, 25 k-points): 52 s on 16 vCPUs (Intel Xeon).", "Our DFT code, DD-RSH-CAM's screened stand-in single point with band energies (10 atoms, 25 k-points, bands at 4 k-points): 2.1 min on 16 vCPUs (Intel Xeon).", "Our DFT code, r²SCAN single point, 2 runs (10 atoms): 9 s (25 k-points) and 16 s (120 k-points) on 4 vCPUs (AMD EPYC).", "Our DFT code, r²SCAN single point with band energies, 2 runs (10 atoms, 25 k-points): 10 s (bands at 13 k-points) and 20 s (bands at 59 k-points) on 4 vCPUs (AMD EPYC).", "Our DFT code, HSE06 single point with band energies (10 atoms, 25 k-points, bands at 4 k-points): 1.9 min on 16 vCPUs (Intel Xeon).", "Our DFT code, r²SCAN single point with band energies (10 atoms, 64 k-points, bands at 4 k-points): 31 s on 4 vCPUs (Intel Xeon).", "Our DFT code, r²SCAN DFPT Γ-point phonons, permittivity and Born charges with their ground state (10 atoms, 40 k-points, further k-points of its own for the field's response): 61 s on 16 vCPUs (Intel Xeon).", "pydefect, finite-size charge corrections, 21 runs: 1 to 4 s each on 4 vCPUs, summing to 51 s.", "Its runs, timed or not, include those on the perfect crystal, and the semilocal search for the defect's structures."]}}